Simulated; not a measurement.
{"formula": "PbGa2Br4", "space_group": "Cmmm", "property": "Bader charges", "method": {"name": "r²SCAN+rVV10, with Bader's analysis of the density", "program": "our DFT code", "known_error": "In our tests on over 100 crystals, our DFT code's and VASP's mean charges of an element differed by 0.01 e in the median, and by about 0.3 e at most, in perchlorates, where our DFT code's match a calculation with all the electrons."}, "notes": ["A Bader charge is not an oxidation state: in a salt it's usually smaller, and in an alloy it also counts how the atoms share the space.", "Our own script averages the atoms' charges, and gives any maximum of the density on a bond between two like atoms of a non-metal or metalloid to those atoms.", "The values leave out spin–orbit coupling.", "The remaining notes are on the crystal's structure and ground state.", "Without spin–orbit coupling, the gap in r²SCAN+rVV10 of a compound of Pb, Bi or Po can be far wider than the real one, as it is in PbTe and Bi₂Te₃.", "With spin–orbit coupling a gap in r²SCAN+rVV10 is usually too narrow, so it needn't be nearer the real one than the gap without."], "structure": {"cell": {"a": 8.578, "b": 12.343, "c": 4.413}, "sites": [["Pb", "2a", 0, 0, 0], ["Ga", "4f", 0.25, 0.25, 0.5], ["Br", "4h", 0.2458, 0, 0.5], ["Br", "4i", 0, 0.2467, 0]], "relaxed_in": "r²SCAN+rVV10", "starting_structure": "a calculated one, made by putting other elements into a structure from the Materials Project or the Crystallography Open Database and relaxing it with the learned potential PET-OMat"}, "values": {"mean_charges_e": {"Pb": 1.19, "Ga": 0.66, "Br": -0.63}, "mean_basin_volumes_Å3": {"Pb": 25.3, "Ga": 23.5, "Br": 39.0}}, "ground_state": {"method": "r²SCAN+rVV10", "program": "our DFT code", "energy_above_hull_meV_per_atom": 124, "magnetic_order": "none"}, "notes_on_the_results": {"notes": ["The basins leave out 2% of the cell, where the density is under 0.001 electrons per bohr³."]}, "run_times": {"this_property": ["Our DFT code, r²SCAN+rVV10 single point with Bader charges (7 atoms, 180 k-points): 18 s on 4 vCPUs (Intel Xeon)."]}}